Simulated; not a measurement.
{"formula": "Cs2GeCl6", "space_group": "Fm-3m", "property": "point defect", "of": {"defect": "Yb on Cs's site"}, "method": {"name": "r²SCAN+rVV10 supercell at one k-point, searched from several starting structures in PBEsol, corrected for its size, and set against HSE06's band edges", "program": "VASP 6.6.1, with our DFT code for the band edges and the permittivity, and pydefect 0.10.1 for the correction", "known_error": "Levels of a 4f shell weren't checked against measurement, but in r²SCAN Eu's lay 1.1 and 2.9 eV nearer the valence band, in two crystals, than an empirical model of spectra puts them; formation energies were 0.5 eV off for Schottky and Frenkel pairs, nearly all in halides, and a like calculation of neutral oxygen vacancies was 0.8 eV off."}, "notes": ["Charges from +1 to −1 were calculated, in a supercell of 54 atoms whose images lie 12.4 Å apart. There, at one mean-value k-point, away from Γ, VASP relaxed eleven defect structures with PBEsol, and then, with r²SCAN+rVV10, the best at each charge that the defect held. A relaxation stops, often at its first step in the second functional, once it is predicted to gain under 4 meV more in the first or 8 meV in the second, and that gain is counted. One that runs out of steps may have up to 50 meV left. The size correction (after Kumagai and Oba) uses a static permittivity of 5.0.", "Only the nearest neighbours are listed, so longer bonds may be left out.", "The remaining notes are on the crystal's structure and ground state.", "The gap of a halide in r²SCAN+rVV10 is typically 25 to 35% too narrow, by our tests."], "caution": "Some of these results are doubtful; see the notes after them.", "values": {"stable_charges": null, "transition_levels": null, "formation_energy_with_fermi_level_at_valence_band_top_eV": null, "formation_energy_with_fermi_level_in_mid_gap_eV": null}, "structure": {"cell": {"a": 10.147}, "sites": [["Cs", "8c", 0.25, 0.25, 0.25], ["Ge", "4a", 0, 0, 0], ["Cl", "24e", 0.2281, 0, 0]], "relaxed_in": "r²SCAN+rVV10", "starting_structure": "a measured one from the Crystallography Open Database"}, "ground_state": {"method": "r²SCAN+rVV10", "program": "our DFT code", "energy_above_hull_meV_per_atom": 0, "magnetic_order": "none"}, "notes_on_the_results": {"notes": ["The band edges are HSE06's, by our DFT code, 3.5 eV apart. Aligned by the mean electrostatic potential, HSE06's valence-band top lies 0.61 eV below r²SCAN+rVV10's, and its conduction-band bottom 0.34 eV above r²SCAN+rVV10's, whose gap is 2.52 eV with the supercell's settings. Unless it is said below, a deep level stays put while those edges move, so its depth changes by that edge's shift.", "The defect's levels aren't settled, since at a charge of +1, 0 and −1 a run didn't finish or didn't settle.", "The study goes on without counting those runs of the defect, so none of the numbers below is settled. That leaves no calculated state at a charge of +1, though one there may be stable. It may lie far lower, so any formation energy below may be far too high, and any charge beyond those that were calculated is a guess. As the Fermi level rises through the gap, the defect's charge goes from 0 to −1. (0/−1) lies 3.05 eV above the valence-band top and 0.42 eV below the conduction-band bottom.", "At a charge of 0, with one unpaired electron and 59% of the atoms' spin on one Yb, it has 6 Cl at 2.60 to 2.98 Å, where Cs had 12 Cl at 3.59 Å (of which 6 Cl are now 3.97 to 4.73 Å away), and lies 1.2 Å off the site, and 2 Cl atoms have moved 0.6 to 0.8 Å towards the defect's site. At a charge of −1, it has 6 Cl at 2.60 to 3.25 Å, where Cs had 12 Cl at 3.59 Å (of which 6 Cl are now 3.90 to 4.83 Å away), and lies 1.3 Å off the site, and one Cl atom has moved 0.9 Å towards the defect's site.", "Formation energy, not settled: 1.94 eV with the Fermi level in mid-gap (1.94 eV at the valence-band top and 1.52 eV at the conduction-band bottom), under the conditions of growth that favour the defect most, with chemical potentials, counted from the elements at 0 K, of −5.99 eV for Yb and −3.61 eV for Cs, in equilibrium with solid GeCl₄ from the Materials Project, solid Cs₃Ge₂Cl₉ (structure by analogy) and solid CsYb₂Cl₆ (structure by analogy).", "At a charge of −1 the defect can capture a hole from the valence-band top, which frees 3.05 eV. Its luminescence isn't settled, since its levels aren't, so these numbers are only for information. The atoms then move, by 4.1 amu^½ Å in mass-weighted distance, and give 0.42 eV to phonons, so the emission peaks at 2.63 eV. Of that relaxation, 0.21 eV is the correction for the cell's size, mostly for the ions' polarisation beyond it. The motion and its forces are only those within the cell. By the forces that set off that motion, the phonons' mean energy is 23 meV, and so the Huang–Rhys factor is 18. That makes the band 0.23 eV wide at half its height in the cold, and 0.36 eV at 300 K. The two states' parabolas cross 4.2 eV up, which is the classical barrier to capture without light. Any error in HSE06's gap passes into these energies.", "At a charge of +1, 0 and −1 at least one starting structure didn't settle, or rearranged the whole cell, and is left out. Where Yb has a partly filled d or f shell, its levels are less sure, since r²SCAN misplaces such a shell. Spin–orbit coupling is left out, though it is strong in the f shell of Yb."]}, "run_times": {"this_property": ["Our DFT code, r²SCAN single point, 2 runs (9 atoms): 6 s (4×4×4 k-mesh) and 7 s (6×6×6 k-mesh) on 4 vCPUs (AMD EPYC).", "Our DFT code, r²SCAN single point with band energies, 2 runs (9 atoms, 4×4×4 k-mesh): 6 s (bands at 20 k-points) and 6 s (bands at 2 k-points) on 4 vCPUs (AMD EPYC).", "Our DFT code, HSE06 single point (9 atoms, 4×4×4 k-mesh): 11 s on 16 vCPUs (AMD EPYC).", "Our DFT code, r²SCAN single point with band energies (9 atoms, 4×4×4 k-mesh, bands at 4 k-points): 7 s on 4 vCPUs (Intel Xeon).", "Our DFT code, r²SCAN DFPT Γ-point phonons, permittivity and Born charges with their ground state (9 atoms, 4×4×4 k-mesh, further k-points of its own for the field's response): 11 s on 16 vCPUs (AMD EPYC).", "pydefect, finite-size charge corrections, 4 runs: 2 to 3 s each on 4 vCPUs, summing to 10 s.", "Its runs, timed or not, include those on the perfect crystal, and any on an element, but not those behind its hull of competing phases."]}}